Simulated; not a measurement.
{"formula": "HfIrAl5", "space_group": "P4/mmm", "property": "orbital make-up of the electronic states", "method": {"name": "r²SCAN, with Löwdin's projections of the states", "program": "our DFT code", "known_error": "In our tests on 61 crystals, our DFT code and VASP agreed within 0.05 eV on a centre and 1 point on a share nine times in ten, but another choice of orbitals often changes a share by 10 to 60% of itself, and typically moves a centre by 0.1 eV, or by 0.3 for an early metal's d and 0.7 for a metal's p."}, "notes": ["Our DFT code projects the states on free atoms' orbitals, made orthogonal by Löwdin's method, and our own script averages over energy, so counts and shares are approximate.", "A shell's centre is the mean energy of the middle 80% of its filled states, over all its element's atoms, and its marks are the means around their 10% and 90% points. Its count includes its share of the bonds, so a formally empty shell has one too.", "Energies are from the Fermi level, and states are counted down to −12 eV, or −17 for Hf 5d and Al 3p. A shell may have gaps between its marks, so its centre is a mean and needn't be a level. Weight in a distant band can pull a mark far out, and the centre too.", "Densities of states are of both spins, and are converged to about 5%, except beside narrow peaks and in dips. Those at the Fermi level are averaged over about 0.1 eV, so beside a steep edge they take in its tail.", "The rest of the states lies in shells that aren't named, such as most elements' outer s, or in no orbital, as between the atoms. Most metals' empty p shells aren't projected on, so their neighbours' counts and shares take in part of that weight.", "These states are calculated without spin–orbit coupling, which would split Hf 5d and Ir 5d."], "values": {"filled_shells": {"Hf 5d": {"electrons_per_atom": 3.5, "centre_eV": -2.94, "lower_mark_eV": -6.4, "upper_mark_eV": -0.6}, "Ir 5d": {"electrons_per_atom": 8.3, "centre_eV": -4.04, "lower_mark_eV": -5.9, "upper_mark_eV": -1.9}, "Al 3p": {"electrons_per_atom": 2.1, "centre_eV": -4.21, "lower_mark_eV": -8.2, "upper_mark_eV": -1.2}}, "states_at_the_fermi_level_per_eV_per_atom": 0.32, "mean_states_per_eV_per_atom_in_ranges_from_the_fermi_level": {"−1.5 to 0 eV": 0.29, "−0.3 to 0 eV": 0.27, "0 to 0.3 eV": 0.37, "0 to 1.5 eV": 0.43}, "shares_at_the_fermi_level_percent": {"Al 3p": 40, "Hf 5d": 30, "Ir 5d": 11, "the rest": 18}, "states_at_the_fermi_level_per_eV_per_atom_of_its_element": {"Hf 5d": 0.69, "Ir 5d": 0.26, "Al 3p": 0.18}}, "structure": {"cell": {"a": 4.186, "c": 6.714}, "sites": [["Hf", "1a", 0, 0, 0], ["Ir", "1b", 0, 0, 0.5], ["Al", "1c", 0.5, 0.5, 0], ["Al", "4i", 0, 0.5, 0.2966]], "relaxed_in": "r²SCAN", "starting_structure": "a calculated one from the Alexandria database"}, "ground_state": {"method": "r²SCAN", "program": "our DFT code", "energy_above_hull_meV_per_atom": 29, "magnetic_order": "none"}, "notes_on_the_results": {"notes": ["Within 1.5 eV of the Fermi level the density of states, per eV and atom and averaged over about 0.1 eV, is highest (0.61) at +1.15 eV. Within 1.5 eV of the Fermi level it is lowest (0.24) at −0.25 eV."]}, "run_times": {"this_property": ["Our DFT code, r²SCAN single point with density of states (7 atoms, 486 k-points, 2,560-point k-mesh for the density of states): 29 s on 4 vCPUs (AMD EPYC)."]}}